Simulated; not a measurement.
{"formula": "NaFeV2O7", "space_group": "C2", "property": "magnetocrystalline anisotropy and orbital moments", "method": {"name": "r²SCAN with spin–orbit coupling, in the projected form, by second variation", "program": "dft", "known_error": "On insulators with first-row d³ or high-spin d⁵ ions in our tests, it missed the measured anisotropy by up to 0.35 meV per magnetic atom. On eight of those in the DFT code, second variation missed by up to 0.13 meV, which was half of that crystal's measured value, and gave the wrong sign for one with a tiny anisotropy. r²SCAN has no unique form for spins that can tilt. On 60 random magnets with small cells, in the DFT code but with older PAW data and coarser k-meshes, the spin–orbit part in its multicollinear form, which we trust less, differed from the projected form's by a median of 21%, and had the other sign for 6. In the projected form, second variation came within 10% of self-consistent runs for 56 of the 58 of those that had both."}, "notes": ["These values belong to the calculated collinear order, which may well not be the real one, and another order would have others.", "The anisotropy is for 0 K, and includes the dipolar energy. We haven't tested the orbital moments against measurements.", "An element's sites are numbered as they come in the structure.", "The remaining notes are on the crystal's structure and ground state.", "In our tests on oxides, the gap in r²SCAN with a U missed measured ones by 0.5 eV on average, and was about as often too wide as too narrow.", "r²SCAN+U can choose the wrong magnetic order, or give one to a crystal that really has none."], "caution": "Some of these results are doubtful; see the notes after them.", "structure": {"cell": {"a": 7.147, "b": 8.405, "c": 4.789, "beta": 102.88}, "sites": [["Na", "2a", 0, 0, 0], ["Fe", "2a", 0, 0.3876, 0], ["V", "4c", 0.2102, 0.7293, 0.4153], ["O", "2b", 0, 0.8137, 0.5], ["O", "4c", 0.121, 0.212, 0.2771], ["O", "4c", 0.1547, 0.5524, 0.2515], ["O", "4c", 0.2214, 0.3603, 0.8119]], "relaxed_in": "r²SCAN+U (U = 2.5 eV on Fe and 1 eV on V)", "starting_structure": "a calculated one from the Open Quantum Materials Database"}, "values": {"anisotropy_constant_MJ_per_m3": 0.0051, "anisotropy_energy_meV_per_magnetic_atom": 0.0045, "easy_axis": "b", "hard_axis": "[−0.29 0 1]", "direction_is_clear_of_the_known_error": false, "orbital_moments_μB": {"spins along b": {"Fe": 0.014}, "spins along [1 0 0.89]": {"Fe": 0.014}}}, "ground_state": {"method": "r²SCAN+U", "program": "dft", "energy_above_hull_meV_per_atom": 1, "magnetic_order": "antiferromagnetic"}, "notes_on_the_results": {"notes": ["In the calculated order, spins are opposed in all of the Fe–Fe pairs at 4.79 Å and in all at 5.52 Å. The real crystal's pattern can be another.", "Spin–orbit coupling is added to the collinear state by second variation. In r²SCAN the spin moments within atomic spheres are Fe ±3.92, O2 ±0.07, O3 ±0.07, O4 ±0.07 μB. This calculation leaves out the U, so its moments and gap differ from the ground state's. Without spin–orbit coupling, and on a rough k-mesh, the gap is about 2.0 eV.", "The easiest direction comes out as b. Spins along [1 0 0.89] cost 0.0045 meV per magnetic atom more, and along [−0.29 0 1], the hardest, 0.0750. The barrier between the first two is K = 0.0051 MJ/m³. K is less than semilocal functionals usually miss by in an insulator, so which direction is easier isn't settled.", "In meV per magnetic atom, the energy along [1 0 0.89] less that along b is made of +0.0113 from spin–orbit coupling in second variation and −0.0069 from the dipolar fields between the atoms (without a sample's shape). Half the change in each element's spin–orbit energy is Na +0.0000, Fe −0.0012, V +0.0137, O −0.0018. That splits what two elements cause together equally between them, and would add up to the first part if second order were exact.", "Orbital moments are means over a site's atoms, projected on orthogonalised (Löwdin) atomic orbitals, in second variation, and positive where parallel to the atom's spin.", "The dipolar part is summed over the spin density of the run without spin–orbit coupling. It leaves out each atom's field on itself, taking an atom to be all the points that lie nearest to it. With touching spheres as the atoms, it would be −0.0055 meV per magnetic atom, in place of −0.0069.", "In its projected form, r²SCAN sees the spin density only along the direction that is being tested, so a tilt of the spins away from that direction has no exchange field.", "The finest k-mesh has 288 points, with a smearing of 0.05 eV. The directions are compared by their free energies at that smearing. The PAW data and the cutoff, of 594 eV, are the defaults of the DFT code."]}, "run_times": {"this_property": ["r²SCAN single point (22 atoms, 36 k-points, spin-polarised): 24 s on 4 vCPUs (Intel Xeon).", "NumPy and SciPy, dipolar sum over the spin density: 15 s on 4 vCPUs (Intel Xeon).", "r²SCAN single point with force-theorem magnetic anisotropy, continued from the converged state (22 atoms, 36 k-points, 288-point k-mesh for the non-self-consistent bands, spin-polarised): 8.2 min on 4 vCPUs (Intel Xeon).", "Together these used 35 vCPU-minutes."]}}